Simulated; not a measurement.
{"formula": "CdInSnBr5", "space_group": "C2/c", "property": "electric field gradients and quadrupole couplings", "method": {"name": "r²SCAN+rVV10", "program": "dft", "known_error": "In our tests on 74 crystals, 83 quadrupole couplings of various elements lay typically 10% from the measured ones, and within 25% four times in five, though small ones can be far off."}, "notes": ["The gradients are for atoms at rest. Vzz is the tensor's principal value of largest size. A coupling is the size of eQVzz/h, for the isotope's tabulated quadrupole moment Q (Stone, IAEA, INDC(NDS)-0833, 2021). A site's number counts its element's sites in the structure's order.", "Spin–orbit coupling is left out, which can move the gradients at and beside In and Sn. In our tests it moved some heavy elements' by next to nothing, and Bi's in Bi₂Se₃ by over half.", "The remaining notes are on the crystal's structure and ground state.", "The gap of a halide in r²SCAN+rVV10 is typically 25 to 35% too narrow, by our tests."], "structure": {"cell": {"a": 9.389, "b": 12.614, "c": 10.25, "beta": 112.35}, "sites": [["Cd", "4e", 0, 0.3239, 0.25], ["In", "4e", 0, 0.6505, 0.25], ["Sn", "4a", 0, 0, 0], ["Br", "4e", 0, 0.8954, 0.25], ["Br", "8f", 0.1385, 0.2096, 0.1217], ["Br", "8f", 0.1815, 0.4319, 0.468]], "relaxed_in": "r²SCAN+rVV10", "starting_structure": "a calculated one from the Alexandria database"}, "values": {"sites": {"Cd": {"Vzz_1e21_V_per_m2": -4.26, "asymmetry": 0.09}, "In": {"Vzz_1e21_V_per_m2": 6.46, "asymmetry": 0.24, "isotope": "115In", "quadrupole_coupling_size_MHz": 121, "highest_NQR_line_MHz": 20.0}, "Sn": {"Vzz_1e21_V_per_m2": -5.99, "asymmetry": 0.08}, "Br1": {"Vzz_1e21_V_per_m2": -17.8, "asymmetry": 0.5, "Vzz_axis": "at 86° to its shortest bond (to Sn)", "isotope": "79Br", "quadrupole_coupling_size_MHz": 133, "highest_NQR_line_MHz": 69.1}, "Br2": {"Vzz_1e21_V_per_m2": 19.0, "asymmetry": 0.63, "Vzz_axis": "at 13° to its shortest bond (to Cd)", "isotope": "79Br", "quadrupole_coupling_size_MHz": 142, "highest_NQR_line_MHz": 75.4}, "Br3": {"Vzz_1e21_V_per_m2": 20.4, "asymmetry": 0.55, "Vzz_axis": "at 13° to its shortest bond (to Cd)", "isotope": "79Br", "quadrupole_coupling_size_MHz": 152, "highest_NQR_line_MHz": 79.9}}}, "ground_state": {"method": "r²SCAN+rVV10", "program": "dft", "energy_above_hull_meV_per_atom": 89, "magnetic_order": "none"}, "notes_on_the_results": {"notes": ["By Löwdin's projections, Br1's p orbital along the axis of Vzz holds 1.93 electrons, and the two across it 1.72 each on average; Br2's p orbital along the axis of Vzz holds 1.76 electrons, and the two across it 1.86 each on average; Br3's p orbital along the axis of Vzz holds 1.75 electrons, and the two across it 1.88 each on average. These counts move charge from anions to cations, so they compare only between sites with like neighbours, and to about 0.03 electron. In our tests such counts followed large changes of a gradient, but not always those of about 10%."]}, "run_times": {"this_property": ["r²SCAN+rVV10 single point with electric field gradients (16 atoms, 84 k-points): 18 s on 16 vCPUs (Intel Xeon).", "r²SCAN+rVV10 single point (16 atoms, 84 k-points): 21 s on 16 vCPUs (Intel Xeon).", "Together these used 10 vCPU-minutes."]}}